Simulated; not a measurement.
{"molecule": "Sb(NMe2)3", "what": "The cross section and rate for the ionisation of tris(dimethylamido)antimony by electrons, with its polarisability, in the gas", "formula": "C6H18N3Sb", "ligands": {"NMe2": "dimethylamido"}, "about": "Each species is calculated as one molecule in vacuum, in its lowest form found. Molecules are chosen to fill series, and some have never been made.", "series": ["The ions of M(NMe2)3, in the gas", "The ions of SbX3, in the gas", "The ions of SbH₃₋ₙ(NMe2)ₙ, in the gas", "The ions of SbCl₃₋ₙ(NMe2)ₙ, in the gas", "The ions of Sb(NMe2)ₙ, in the gas"], "method": {"structure": "The lowest form found of the neutral, a singlet, from starts that the learned potential OrbMol-v2 proposed. It was relaxed in ωB97X-D3(BJ), in PySCF.", "cross_section": "The binary-encounter-Bethe (BEB) model of Kim and Rudd (Phys. Rev. A 50, 3954), a formula with no fitted constant, on the binding and kinetic energies of Hartree–Fock orbitals from PySCF 2.15.1. Those are in def2-TZVP. The level with the largest share (99%) of the orbital that ωB97X-D3(BJ)'s ion lacks is moved to ωB97M-V's vertical ionisation energy, as is any that lies above that, and the others keep Hartree–Fock's energies, which are often too deep. The rates depend strongly on those levels, so they're rougher than the peak. It's the total over all the ions that a collision gives, but leaves out excitation followed by autoionisation. Orbitals of like energies are listed together. Atoms beyond Ne have that basis uncontracted, and SBKJC core potentials, after Huo and Kim (Chem. Phys. Lett. 319, 576). Ionisation from those cores is left out.", "on_G₀W₀'s_levels": "The same sum, on ωB97X-D3(BJ)'s orbitals in that basis, with their binding energies from PySCF's G₀W₀ (density-fitted, by analytic continuation), and with no level moved. Each estimates a band of the photoelectron spectrum, without spin–orbit coupling, though beyond about 20 eV a real band often breaks up into satellites. Levels that DFT puts deeper than 40 eV only keep DFT's energies, and are marked so. A level's make-up is Löwdin's, in the free atoms' orbitals.", "dipole_and_polarisability": "ωB97M-V without its VV10 term, in PySCF, with all electrons in x2c-TZVPPall and diffuse functions. The polarisability is the electronic part alone, from the dipole in small static fields."}, "checks_against_measurements": ["On 13 measured peak cross sections of main-group molecules (etchants, CO2 and halides of Si, Ga, Ge and Sn), BEB on Hartree–Fock's levels is off by a mean of 1.54 Å² (20.6%), and it misses the limits that were set beforehand (20% in values, 50% in their differences, and 85% of those with the right sign). Its mean signed error is -9.8%, and its largest is 3.71 Å². Its differences between related molecules are 38% off, and 10 of the 11 that are clearly not zero have the right sign. On those 13, BEB on G₀W₀'s levels is off by 22.7%, and misses the limits too. On 7 more (alcohols, oxides of nitrogen and C2H2), which are too few to judge, the two are off by 12.5% and 20.6%, or 16.1% and 19.5% with a rough value for SiMe4.", "The rates, and the cross sections away from the peak, aren't checked.", "On 240 measured photoelectron bands up to 20 eV, of 50 small closed-shell molecules with no metal (matched in order), G₀W₀ is off by a mean of 0.24 eV (1.6%) and at most 1.0 eV, which passes the limit of 3% that was set beforehand. On 58 measured first bands of closed shells, many with heavy atoms, G₀W₀ is off by a mean of 0.15 eV (1.3%) and at most 0.5 eV, which passes the limit of 3% that was set beforehand. Radicals' aren't checked.", "On 16 measured polarisabilities (of hydrides, halides, three metallocenes and OsO4), ωB97M-V is off by a mean of 0.31 Å³ (3.6%), which passes the limit of 6% that was set beforehand, as do its trends. It had no case like this one, so this counts as unchecked."], "vertical_ionisation_energy_eV": {"ωB97M-V": 7.6, "PBE0-D3(BJ)": 7.2, "r²SCAN-D4": 6.97, "B2GP-PLYP-D3(BJ)": 7.4, "CCSD(T)": 7.54}, "Hartree–Fock_orbitals_[binding_eV,kinetic_eV,electrons]": [[8.7, 33.0, 2], [8.9, 43.2, 2, "moved to the ionisation energy"], [9.9, 39.3, 2], [10.6, 30.2, 2], [12.2, 38.0, 2], [12.7, 35.8, 2], [13.6, 33.7, 4], [13.9, 33.1, 2], [14.5, 27.4, 6], [14.9, 25.6, 2], [15.8, 35.6, 2], [16.1, 32.3, 4], [16.5, 28.2, 4], [17.1, 25.7, 4], [17.1, 28.4, 2], [19.2, 28.6, 2], [22.3, 38.6, 4], [23.5, 31.3, 2], [25.6, 36.8, 6], [31.9, 46.9, 4], [32.6, 43.8, 2], [305.9, 436.0, 12], [422.6, 601.9, 6]], "BEB_cross_section_Å²": {"8 eV": 0.0805, "10 eV": 0.76, "12 eV": 1.92, "15 eV": 4.23, "20 eV": 9.96, "30 eV": 18.7, "50 eV": 26.0, "70 eV": 27.5, "100 eV": 26.8, "200 eV": 21.1, "500 eV": 12.3, "1000 eV": 7.45}, "its_peak": {"eV": 74, "Å²": 27.6}, "BEB_rate_coefficient_for_Maxwellian_electrons_m³_per_s": {"kT = 2 eV": {"value": 1.1e-15, "with_the_methods'_highest_and_lowest_ionisation_energies": [1.1e-15, 1.3e-15]}, "kT = 3 eV": {"value": 6.8e-15, "with_the_methods'_highest_and_lowest_ionisation_energies": [6.8e-15, 7.7e-15]}, "kT = 5 eV": {"value": 3.9e-14, "with_the_methods'_highest_and_lowest_ionisation_energies": [3.9e-14, 4.1e-14]}, "kT = 10 eV": {"value": 1.9e-13, "with_the_methods'_highest_and_lowest_ionisation_energies": [1.9e-13, 2e-13]}}, "on_G₀W₀'s_levels": {"G₀W₀_levels_[binding_eV,kinetic_eV,electrons,make-up]": [[7.8, 44.4, 2, "76% N 2p"], [7.9, 38.8, 2, "62% N 2p"], [8.8, 40.1, 2, "64% N 2p"], [9.9, 28.0, 2, "37% Sb 5p, 28% N 2p"], [11.3, 38.5, 2, "43% N 2p, 22% C 2p"], [11.7, 36.3, 2, "35% N 2p, 28% C 2p"], [12.7, 34.1, 4, "54% C 2p, 34% H 1s"], [13.0, 33.4, 2, "52% C 2p, 33% H 1s"], [13.6, 28.0, 6, "59% C 2p, 38% H 1s"], [14.0, 26.0, 2, "46% C 2p, 30% H 1s"], [14.5, 36.7, 2, "49% C 2p, 30% N 2p"], [14.8, 32.1, 4, "52% C 2p, 23% H 1s"], [15.2, 29.4, 4, "50% C 2p, 24% H 1s"], [15.6, 26.0, 4, "48% C 2p, 22% H 1s"], [15.7, 29.0, 2, "43% C 2p, 27% N 2p"], [17.5, 30.9, 2, "28% C 2p, 22% N 2p"], [19.8, 39.7, 4, "32% H 1s, 23% C 2s"], [20.7, 29.7, 2, "23% N 2p, 22% C 2s"], [22.6, 37.9, 6, "47% C 2s, 31% H 1s"], [27.2, 46.4, 6, "44% N 2s, 25% C 2s"], [279.9, 435.5, 12, "99% C 1s", "DFT's"], [391.6, 601.4, 6, "100% N 1s", "DFT's"]], "BEB_cross_section_Å²": {"8 eV": 0.0512, "10 eV": 1.06, "12 eV": 2.52, "15 eV": 5.6, "20 eV": 12.5, "30 eV": 22.3, "50 eV": 30.0, "70 eV": 31.3, "100 eV": 30.1, "200 eV": 23.5, "500 eV": 13.6, "1000 eV": 8.21}, "its_peak": {"eV": 70, "Å²": 31.3}, "BEB_rate_coefficient_for_Maxwellian_electrons_m³_per_s": {"kT = 2 eV": 1.4e-15, "kT = 3 eV": 8.8e-15, "kT = 5 eV": 4.9e-14, "kT = 10 eV": 2.3e-13}, "agreement": "Its first level, at 7.81 eV, is 3% above ωB97M-V's vertical ionisation energy. Its peak is 14% above that on Hartree–Fock's levels, and its rate at kT = 3 eV is 30% above theirs."}, "in_ωB97M-V": {"dipole_moment_D": 0.31, "mean_polarisability_Å³": 21.7}, "atoms_in_ωB97X-D3(BJ)_Å": "Sb 0.000 0.000 0.000; C 0.698 -1.661 -2.350; N -0.077 -1.686 -1.121; C 0.082 -2.935 -0.395; H 1.780 -1.849 -2.188; H 0.588 -0.686 -2.848; H 0.332 -2.440 -3.045; H -0.482 -2.899 0.549; H -0.314 -3.775 -0.994; H 1.141 -3.171 -0.157; C -0.605 2.556 -1.398; N -0.759 1.119 -1.488; C -1.896 0.703 -2.280; H 0.264 2.813 -0.770; H -1.495 3.059 -0.965; H -0.433 2.998 -2.398; H -1.802 1.073 -3.319; H -2.857 1.085 -1.878; H -1.949 -0.394 -2.316; C -1.786 0.092 2.379; N -1.573 -0.574 1.111; C -2.780 -1.130 0.536; H -2.516 0.925 2.312; H -2.165 -0.616 3.140; H -0.838 0.508 2.760; H -2.548 -1.629 -0.415; H -3.224 -1.882 1.216; H -3.553 -0.358 0.344", "run_times": ["ωB97X-D3(BJ) relaxations of a neutral species, with its vibrations, and its single points in four functionals and with spin–orbit coupling, and its ions at that structure, its Hartree–Fock orbitals and its dipole in small fields, in PySCF (28 atoms): 1,135 s on 16 vCPUs (Intel Xeon).", "ωB97X-D3(BJ) single points of a neutral and its cation, with the neutral's Hartree–Fock orbitals and G0W0 levels, in PySCF (28 atoms): 370 s on 16 vCPUs (Intel Xeon)."]}